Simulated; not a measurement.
{"formula": "ScRhPtCu", "space_group": "F-43m", "property": "orbital make-up of the electronic states", "method": {"name": "r²SCAN, with Löwdin's projections of the states", "program": "our DFT code", "known_error": "In our tests on 61 crystals, our DFT code and VASP agreed within 0.05 eV on a centre and 1 point on a share nine times in ten, but another choice of orbitals often changes a share by 10 to 60% of itself, and typically moves a centre by 0.1 eV, or by 0.3 for an early metal's d and 0.7 for a metal's p."}, "notes": ["Our DFT code projects the states on free atoms' orbitals, made orthogonal by Löwdin's method, and our own script averages over energy, so counts and shares are approximate.", "A shell's centre is the mean energy of the middle 80% of its filled states, over all its element's atoms, and its marks are the means around their 10% and 90% points. Its count includes its share of the bonds, so a formally empty shell has one too.", "Energies are from the Fermi level, and states are counted down to −12 eV, or −17 for Sc 3d. A shell may have gaps between its marks, so its centre is a mean and needn't be a level. Weight in a distant band can pull a mark far out, and the centre too.", "Densities of states are of both spins, and are converged to about 5%, except beside narrow peaks and in dips. Those at the Fermi level are averaged over about 0.1 eV, so beside a steep edge they take in its tail.", "The rest of the states lies in shells that aren't named, such as most elements' outer s, or in no orbital, as between the atoms. Most metals' empty p shells aren't projected on, so their neighbours' counts and shares take in part of that weight.", "The d shell of Sc is wide enough to take in part of the neighbours' states, so its weight in the filled states and at the Fermi level can be too high.", "These states are calculated without spin–orbit coupling, which would split Pt 5d."], "caution": "The crystal's structure or ground state is in some doubt; see the notes after the results.", "structure": {"cell": {"a": 6.201}, "sites": [["Sc", "4a", 0, 0, 0], ["Rh", "4c", 0.25, 0.25, 0.25], ["Pt", "4d", 0.75, 0.75, 0.75], ["Cu", "4b", 0.5, 0.5, 0.5]], "relaxed_in": "r²SCAN", "starting_structure": "a calculated one from the Alexandria database"}, "values": {"filled_shells": {"Sc 3d": {"electrons_per_atom": 1.8, "centre_eV": -2.85, "lower_mark_eV": -4.9, "upper_mark_eV": -0.6}, "Rh 4d": {"electrons_per_atom": 8.5, "centre_eV": -1.99, "lower_mark_eV": -4.2, "upper_mark_eV": -0.5}, "Pt 5d": {"electrons_per_atom": 9.1, "centre_eV": -3.35, "lower_mark_eV": -4.6, "upper_mark_eV": -1.2}, "Cu 3d": {"electrons_per_atom": 9.7, "centre_eV": -2.11, "lower_mark_eV": -3.8, "upper_mark_eV": -0.8}}, "states_at_the_fermi_level_per_eV_per_atom": 0.49, "mean_states_per_eV_per_atom_in_ranges_from_the_fermi_level": {"−1.5 to 0 eV": 1.6, "−0.3 to 0 eV": 0.94, "0 to 0.3 eV": 0.34, "0 to 1.5 eV": 0.37}, "shares_at_the_fermi_level_percent": {"Rh 4d": 32, "Sc 3d": 18, "Pt 5d": 13, "Cu 3d": 10, "the rest": 28}, "states_at_the_fermi_level_per_eV_per_atom_of_its_element": {"Sc 3d": 0.36, "Rh 4d": 0.63, "Pt 5d": 0.25, "Cu 3d": 0.19}}, "ground_state": {"method": "r²SCAN", "program": "our DFT code", "energy_above_hull_meV_per_atom": 92, "magnetic_order": "none"}, "notes_on_the_results": {"notes": ["Within 1.5 eV of the Fermi level the density of states, per eV and atom and averaged over about 0.1 eV, is highest (3.63) at −1.35 eV. It stays above half of that from −1.53 to −1.23 eV, which reaches beyond those 1.5 eV. Within 1.5 eV of the Fermi level it is lowest (0.15) at +0.75 eV.", "The remaining notes are on the crystal's structure and ground state.", "The crystal lies 92 meV per atom above another structure of this formula, one from Alexandria in space group Pmmm."]}, "run_times": {"this_property": ["Our DFT code, r²SCAN single point with density of states (4 atoms, 10×10×10 k-mesh, 18×18×18 k-mesh for the density of states): 35 s on 4 vCPUs (Intel Xeon)."]}}